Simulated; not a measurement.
{"material": "amorphous Ti₆₅Hf₃₅ oxide", "nominal_atomic_percent": {"Hf": 11.67, "O": 66.67, "Ti": 21.67}, "how_its_cells_were_made": "The learned potential PET-MAD-S 1.6 cooled 6 melts of about 102 atoms (starting temperature 3700 to 4100 K) at 82 to 90 K/ps, with its pressure corrected to DFT's, to 45% of their starting temperature, and then to 300 K in a few ps. VASP, in r²SCAN+rVV10 without spin, then relaxed each glass's atoms and volume at 0 K. Springs kept the hot anions from pairing. So fast a quench leaves more disorder than a real glass has, and the composition may really crystallise or unmix.", "cell": "Number 6 of 6. One cell's values scatter about the glass's.", "atoms_in_the_cell": {"Hf": 12, "O": 68, "Ti": 22}, "structure": {"method": "A learned potential's quench, last relaxed in r²SCAN+rVV10 by our DFT code.", "cubic_cell_side_angstrom": 10.53, "positions_angstrom": {"Hf": [[7.71, 4.46, 4.84], [8.25, 6.21, 10.01], [1.62, 7.71, 4.59], [2.36, 9.29, 8.06], [8.33, 7.67, 4.58], [4.09, 1.89, 2.56], [4.56, 1.3, 8.56], [7.38, 2.11, 10.04], [1.81, 9.87, 1.46], [4.79, 8.93, 3.08], [9.92, 9.3, 9.43], [0.79, 5.33, 10.06]], "O": [[4.83, 9.76, 5.16], [10.19, 9.25, 1.01], [9.03, 7.73, 2.65], [7.25, 4.38, 0.02], [0.38, 0.14, 2.92], [5.97, 0.65, 10.01], [3.14, 0.53, 7.11], [5.86, 9.09, 1.21], [3.29, 3.28, 1.09], [9.16, 1.93, 2.95], [1.65, 1.48, 5.41], [2.7, 2.02, 9.06], [5.6, 0.43, 2.97], [0.88, 3.71, 0.83], [9.77, 5.56, 1.16], [6.35, 4.11, 6.34], [5.45, 7.81, 6.72], [6.88, 5.96, 8.53], [4.0, 2.85, 7.06], [6.68, 9.38, 8.27], [4.84, 5.14, 0.48], [8.97, 2.53, 0.72], [2.15, 9.19, 5.82], [1.9, 5.58, 3.71], [3.58, 7.61, 4.16], [9.47, 5.88, 4.47], [9.43, 3.87, 5.96], [7.18, 6.53, 1.28], [4.14, 5.62, 5.77], [6.71, 8.25, 3.45], [2.02, 2.22, 2.96], [6.09, 2.63, 1.86], [5.6, 2.95, 9.22], [10.24, 7.18, 10.01], [8.83, 0.39, 10.11], [1.75, 4.0, 6.14], [0.44, 2.4, 7.93], [1.18, 6.36, 6.0], [5.86, 1.0, 6.94], [7.97, 8.29, 10.35], [4.46, 5.38, 8.14], [7.8, 9.36, 5.69], [4.8, 6.63, 2.31], [3.05, 10.3, 3.33], [7.35, 6.31, 5.71], [8.0, 4.34, 2.73], [3.82, 4.01, 3.25], [1.95, 4.72, 8.63], [0.46, 10.11, 7.78], [3.24, 0.81, 0.96], [1.55, 9.24, 9.92], [0.73, 0.99, 0.55], [7.99, 10.43, 2.1], [4.24, 1.83, 4.66], [4.87, 7.53, 9.87], [3.43, 8.6, 1.45], [6.95, 2.43, 4.55], [2.09, 6.29, 0.69], [5.99, 5.16, 3.76], [1.19, 8.07, 2.62], [9.11, 8.56, 7.76], [10.18, 8.47, 5.09], [8.13, 2.44, 8.26], [9.58, 4.85, 8.95], [4.11, 9.84, 8.99], [9.71, 0.75, 5.41], [0.21, 3.73, 3.48], [2.55, 7.31, 7.89]], "Ti": [[9.53, 3.79, 1.97], [10.42, 7.45, 1.53], [7.53, 8.61, 1.64], [6.26, 5.11, 1.85], [5.7, 9.21, 9.78], [9.57, 0.71, 1.38], [2.13, 2.17, 0.21], [7.07, 1.51, 2.95], [9.74, 9.66, 6.41], [2.08, 2.36, 7.02], [2.71, 5.63, 7.25], [0.19, 1.47, 4.11], [3.2, 0.14, 5.19], [2.06, 3.97, 2.53], [6.19, 9.53, 6.54], [4.12, 5.73, 3.94], [3.84, 6.94, 0.7], [5.43, 2.5, 5.92], [0.44, 4.91, 5.06], [5.61, 4.75, 9.43], [5.79, 6.09, 6.86], [9.52, 3.4, 7.76]]}}, "density": {"method": "The volume that VASP's r²SCAN+rVV10 gave after the learned potential's quench.", "known_error": "It was 4% from the measured density (root mean square) in 45 oxide glasses and dense films.", "g_per_cm3": 6.09}, "thermal_conductivity": {"method": "Calculated by the harmonic theory of Allen and Feldman, in r²SCAN+rVV10 without spin, by our plane-wave PAW DFT code. That relaxed the cell's atoms again at its volume, to 0.003 eV/Å, and found its force constants by perturbation theory, at 500 eV and Γ. They were interpolated to 4×4×4 wavevectors, with the long-ranged forces of the Born charges. A mode's diffusivity sums its couplings to the others by the heat flux, and we gave that sum's delta function a Gaussian's standard deviation of 1.2 meV, which is four spacings of the lower half of the modes. The modes have Bose–Einstein statistics, and the structure is frozen at every temperature. Anharmonicity, the long free paths of sound waves, any electrons' heat and a film's interfaces are left out.", "known_error": "It usually reads low, and it failed its check on films. For about 55 bulk oxide glasses at room temperature, it gave a median 0.8 of the measured value, and 0.65 to 1.1 for eight in ten. About a quarter of those were measured as diffusivities, which we multiplied by our own heat capacities. For 19 oxide and nitride films the median was 0.8 too, but that range was 0.5 to 1.6, and it predicted the changes between one laboratory's films no better than assuming none. In–Zn and In–Ga–Zn oxides read 0.45 to 0.75, and no oxide of Hf or Zr could be checked. Other temperatures are nearly unchecked, and the cold values can be much lower still, as Si₃N₄'s was at 100 K.", "at_300_k_w_per_m_k": 0.963, "along_x_y_and_z_at_300_k_w_per_m_k": [1.03, 0.952, 0.907], "by_temperature_w_per_m_k": {"100 K": 0.417, "150 K": 0.615, "200 K": 0.768, "250 K": 0.881, "300 K": 0.963, "400 K": 1.07, "500 K": 1.13, "600 K": 1.16}}, "dielectric_response": {"method": "Perturbation theory in r²SCAN+rVV10 by our DFT code, on a shifted 2×2×2 mesh, with the ions' part from the harmonic modes at Γ. One soft mode can dominate that part in a cell.", "known_error": "These weren't themselves checked against measurements. In 356 oxide cells both constants were a median 2% above those of a method in VASP, whose static constant erred by about 25% against measured oxides. That one was 1.6 to 1.8 times too high for five of nine films with much La or Zr, and only 0.4 to 0.6 of the four highest measured constants, those of Nb₂O₅, SrTa₂O₆, LaLuO₃ and a bismuth borate.", "electronic_dielectric_constant": 5.22, "static_dielectric_constant": 23.9, "mean_born_charges_e": {"Hf": 5.29, "O": -2.58, "Ti": 5.08}}, "run_times": ["r²SCAN+rVV10 relaxation, perturbation theory with a field and Allen–Feldman sums in our DFT code (102 atoms): 705 s on 16 vCPUs (AMD EPYC)."]}